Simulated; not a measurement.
{"material": "amorphous Ta₆₆Bi₁₄La₁₂Zr₈ oxide", "nominal_atomic_percent": {"Bi": 4.38, "La": 3.75, "O": 68.75, "Ta": 20.62, "Zr": 2.5}, "how_its_cells_were_made": "The learned potential PET-MAD-S 1.6 cooled 6 melts of about 101 atoms (starting temperature 4300 to 4500 K) at 94 to 99 K/ps, with its pressure corrected to DFT's, to 45% of their starting temperature, and then to 300 K in a few ps. VASP, in r²SCAN+rVV10 without spin, then relaxed each glass's atoms and volume at 0 K. Springs kept the hot anions from pairing. So fast a quench leaves more disorder than a real glass has, and the composition may really crystallise or unmix.", "cells": 6, "density": {"method": "The volume that VASP's r²SCAN+rVV10 gave after the learned potential's quench.", "known_error": "It was 4% from the measured density (root mean square) in 45 oxide glasses and dense films.", "g_per_cm3": 7.6}, "thermal_conductivity": {"method": "Calculated by the harmonic theory of Allen and Feldman, in r²SCAN+rVV10 without spin, by our plane-wave PAW DFT code. That relaxed each cell's atoms again at its volume, to 0.003 eV/Å, and found its force constants by perturbation theory, at 500 eV and Γ. They were interpolated to 4×4×4 wavevectors, with the long-ranged forces of the Born charges. A mode's diffusivity sums its couplings to the others by the heat flux, and we gave that sum's delta function a Gaussian's standard deviation of 0.98 to 1.1 meV, which is four spacings of the lower half of the modes. The modes have Bose–Einstein statistics, and the structure is frozen at every temperature. Anharmonicity, the long free paths of sound waves, any electrons' heat and a film's interfaces are left out.", "known_error": "It usually reads low, and it failed its check on films. For about 55 bulk oxide glasses at room temperature, it gave a median 0.8 of the measured value, and 0.65 to 1.1 for eight in ten. About a quarter of those were measured as diffusivities, which we multiplied by our own heat capacities. For 19 oxide and nitride films the median was 0.8 too, but that range was 0.5 to 1.6, and it predicted the changes between one laboratory's films no better than assuming none. In–Zn and In–Ga–Zn oxides read 0.45 to 0.75, and no oxide of Hf or Zr could be checked. Other temperatures are nearly unchecked, and the cold values can be much lower still, as Si₃N₄'s was at 100 K.", "numerical_tests": "In tests on three to fourteen oxide cells each, other k-points, a higher cutoff or HSE06 moved the value at 300 K by under 2%. Twice the atoms moved Al₂O₃'s by 2%, and SiO₂'s by −1 ± 8%. VASP's force constants, with our own sum, agreed within 3% in two cells.", "cautions": ["Some of these results are doubtful; see the notes after them."], "at_300_k_w_per_m_k": 0.672, "its_standard_error_over_the_cells": 0.01, "by_cell_at_300_k_w_per_m_k": {"1": 0.649, "2": 0.696, "3": 0.707, "4": 0.641, "5": 0.668, "6": 0.671}, "thermal_diffusivity_at_300_k_mm2_per_s": 0.303, "by_temperature_w_per_m_k": {"100 K": 0.353, "150 K": 0.474, "200 K": 0.561, "250 K": 0.625, "300 K": 0.672, "400 K": 0.732, "500 K": 0.766, "600 K": 0.787}, "notes_on_the_results": {"cautions": ["In cells 2 and 6, some interpolated modes away from Γ are imaginary, and are left out."]}}, "minimum_thermal_conductivity": {"method": "Cahill and Pohl's formula, for comparison, with the speeds of sound from Voigt's averages of VASP's r²SCAN+rVV10 elastic constants. For those a learned potential proposed how the ions follow a strain.", "known_error": "For about 75 oxides and nitrides, the value at 300 K was a median 1.0 times the measured one, and 0.7 to 1.6 for eight in ten. Such cells' Young's moduli average about a fifth under the measured ones, so the speeds are probably a tenth low.", "longitudinal_and_transverse_speeds_km_per_s": [3.93, 2.09], "at_300_k_w_per_m_k": 0.72, "at_high_temperature_w_per_m_k": 0.77}, "thermodynamics": {"method": "Our harmonic sums over the same r²SCAN+rVV10 modes of our DFT code, at constant volume.", "known_error": "They weren't checked against measurements. They leave out anharmonicity, expansion, the glass transition and the configurational entropy.", "heat_capacity_j_per_g_k": {"100 K": 0.134, "150 K": 0.191, "200 K": 0.235, "250 K": 0.268, "300 K": 0.292, "400 K": 0.324, "500 K": 0.342, "600 K": 0.354}, "vibrational_entropy_at_300_k_j_per_k_and_mole_of_atoms": 21.9, "zero_point_energy_mev_per_atom": 67.0}, "vibrations": {"method": "Our sums over the same harmonic r²SCAN+rVV10 modes and Allen–Feldman diffusivities of our DFT code, with the cells pooled. A participation ratio is 1 where all atoms share a mode's energy equally.", "known_error": "They weren't checked against measurements. In four cells of various glasses, VASP's wavenumbers agreed within about 5 cm⁻¹ (root mean square). So small a cell describes the lowest band poorly, and overstates a localised mode's participation ratio.", "columns": ["per cent of the modes", "their mean diffusivity in mm²/s", "per cent of the conductivity at 300 K", "their mean participation ratio at Γ", "per cent of the infrared intensity at Γ, by the Born charges of every cell"], "by_wavenumber_per_cm": {"0 to 100": [13.3, 0.442, 25.3, 0.23, 1.6], "100 to 200": [19.0, 0.296, 23.5, 0.34, 6.0], "200 to 300": [16.2, 0.287, 17.9, 0.37, 14.4], "300 to 400": [13.8, 0.29, 13.8, 0.34, 16.7], "400 to 500": [10.8, 0.222, 7.2, 0.25, 14.4], "500 to 600": [7.9, 0.211, 4.2, 0.19, 17.7], "600 to 700": [8.1, 0.271, 4.5, 0.22, 17.3], "700 to 800": [4.4, 0.312, 2.2, 0.21, 7.0], "800 to 900": [4.4, 0.204, 1.2, 0.15, 3.4], "900 to 1000": [2.1, 0.084, 0.2, 0.08, 1.4], "1000 to 1100": [0.1, 0.024, 0.0, 0.02, 0.1]}}, "dielectric_response": {"method": "Perturbation theory in r²SCAN+rVV10 by our DFT code, on a shifted 2×2×2 mesh, with the ions' part from the harmonic modes at Γ. One soft mode can dominate that part in a cell, so these are medians over every cell.", "known_error": "These weren't themselves checked against measurements. In 356 oxide cells both constants were a median 2% above those of a method in VASP, whose static constant erred by about 25% against measured oxides. That one was 1.6 to 1.8 times too high for five of nine films with much La or Zr, and only 0.4 to 0.6 of the four highest measured constants, those of Nb₂O₅, SrTa₂O₆, LaLuO₃ and a bismuth borate.", "electronic_dielectric_constant": 4.44, "static_dielectric_constant": 23.5, "mean_born_charges_e": {"Bi": 4.5, "La": 4.49, "O": -2.5, "Ta": 5.92, "Zr": 5.32}}, "run_times": ["r²SCAN+rVV10 relaxation, perturbation theory with a field and Allen–Feldman sums in our DFT code, 6 runs (99 to 103 atoms): 600 to 835 s each on 16 vCPUs (AMD EPYC)."]}